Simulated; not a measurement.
{"formula": "C13H18O6", "space_group": "C2", "property": "refractive index and optical absorption", "method": {"name": "r²SCAN+rVV10 by independent particles, moved to HSE06's gap, without excitons, local fields, phonons or spin–orbit coupling", "program": "dft", "known_error": "In our tests on three crystals of molecules or rare-gas atoms the refractive index was 6 to 9% too high, partly because their relaxed cells are denser than the measured ones."}, "notes": ["Local fields, which are strong in a molecule or a molecular ion, would lower the index most along its bonds, and can halve the birefringence, though they hardly changed a carbonate's.", "The onsets rest on HSE06's gap, which is too narrow in such crystals, and leave out excitons, which lower a real edge and so take back much of that error, or reverse it. In our two tests, that gap lay 0.3 and 0.4 eV above the measured edge of absorption.", "The remaining notes are on the crystal's structure and ground state.", "In a crystal of molecules, the gap in r²SCAN+rVV10 was typically 35 to 45% narrower than by G₀W₀ in our tests."], "structure": {"cell": {"a": 14.413, "b": 12.285, "c": 7.146, "beta": 96.01}, "sites": [["C", "4c", -0.003, 0, 0.2447], ["C", "4c", 0.0182, 0.803, 0.2675], ["C", "4c", 0.0244, 0.4258, 0.7426], ["C", "4c", 0.0534, 0.9142, 0.2886], ["C", "4c", 0.1094, 0.6878, 0.8135], ["C", "4c", 0.1216, 0.1264, 0.2948], ["C", "4c", 0.1396, 0.2196, 0.015], ["C", "4c", 0.1533, 0.9283, 0.3707], ["C", "4c", 0.1695, 0.0453, 0.4273], ["C", "4c", 0.1801, 0.3923, 0.6903], ["C", "4c", 0.2199, 0.0828, 0.5815], ["C", "4c", 0.2199, 0.8907, 0.2272], ["C", "4c", 0.2293, 0.5202, 0.2617], ["H", "4c", 0.0137, 0.4351, 0.1352], ["H", "4c", 0.0073, 0.493, 0.6461], ["H", "4c", 0.0072, 0.3489, 0.6719], ["H", "4c", 0.0759, 0.9906, 0.8072], ["H", "4c", 0.0651, 0.2372, 0.9951], ["H", "4c", 0.0721, 0.638, 0.9074], ["H", "4c", 0.1041, 0.6515, 0.6734], ["H", "4c", 0.1256, 0.2085, 0.3532], ["H", "4c", 0.1768, 0.2886, 0.0845], ["H", "4c", 0.1543, 0.5351, 0.2584], ["H", "4c", 0.1658, 0.8755, 0.494], ["H", "4c", 0.1634, 0.2056, 0.8774], ["H", "4c", 0.182, 0.6958, 0.869], ["H", "4c", 0.2023, 0.8061, 0.1902], ["H", "4c", 0.2104, 0.9393, 0.0995], ["H", "4c", 0.225, 0.171, 0.5943], ["H", "4c", 0.2415, 0.4329, 0.2732], ["H", "4c", 0.251, 0.0489, 0.8737], ["O", "4c", 0.0218, 0.1049, 0.2617], ["O", "4c", 0.0654, 0.7225, 0.3105], ["O", "4c", 0.0723, 0.7963, 0.8028], ["O", "4c", 0.1222, 0.4295, 0.8113], ["O", "4c", 0.1529, 0.3608, 0.5332], ["O", "4c", 0.1581, 0.1225, 0.121]], "relaxed_in": "r²SCAN+rVV10", "starting_structure": "a measured one from the Crystallography Open Database"}, "values": {"refractive_index_at_long_wavelengths": 1.64, "electronic_permittivity": 2.69, "refractive_index_at_589_nm": 1.67, "refractive_index_at_589_nm_by_polarisation": {"at 38° from c": 1.58, "at 44° from a": 1.7, "along b": 1.71}, "birefringence_at_long_wavelengths": 0.112, "birefringence_at_589_nm": 0.132, "abbe_number": 35, "onset_of_direct_absorption_at_1_per_μm_eV": 4.67, "onset_above_band_gap_eV": 0.01, "onset_of_direct_absorption_at_10_per_μm_eV": 5.02, "direct_absorption_at_589_nm_per_μm": 0, "efficiency_of_an_ideal_solar_cell_0.5_μm_thick_by_direct_absorption_percent": 0.0}, "ground_state": {"method": "r²SCAN+rVV10", "program": "dft", "energy_above_hull_meV_per_atom": 223, "magnetic_order": "none"}, "notes_on_the_results": {"notes": ["Every transition is moved up by 0.93 eV, which makes the least direct gap 4.67 eV, as in HSE06. That is also its band gap, to within 0.02 eV.", "The transition across r²SCAN+rVV10's least direct gap, at Γ, is weak: its Kane energy 2|p|²/m is 0.17 eV, as a mean over polarisations. The first transition at that point whose mean Kane energy is 1 eV or more lies 0.36 eV higher.", "Some polarisation reaches 1 per μm at 4.67 eV, and each has done so by 5.03 eV. But they don't all reach it at once until 5.48 eV.", "Up to 12 eV, the mean ε₂, smoothed by 0.1 eV, has 5 peaks, of which the lowest in energy and the most prominent are 2.5 at 5.1 eV, 1.0 at 5.6 eV, 2.5 at 6.6 eV and 1.7 at 9.4 eV.", "The remaining notes are on the crystal's structure and ground state.", "Its volume ends 6% smaller than in the measured structure from which it began. The calculation leaves out thermal and zero-point expansion."]}, "run_times": {"this_property": ["HSE06 single point with band energies (74 atoms, 8 k-points, bands at 2 k-points): 27 s on 16 vCPUs (AMD EPYC).", "r²SCAN+rVV10 single point with independent-particle optics (74 atoms, 30 k-points, 15-point k-mesh for the optics, 269 bands, k·p interpolation between the k-points): 55 s on 16 vCPUs (Intel Xeon).", "r²SCAN+rVV10 single point with independent-particle optics (74 atoms, 30 k-points, 1 k-point for the optics, 106 empty bands): 47 s on 16 vCPUs (Intel Xeon).", "Together these used 34 vCPU-minutes."]}}